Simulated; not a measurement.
{"formula": "ZrPt3", "space_group": "Pm-3m", "property": "surface energy and work function", "of": {"face": "(1 0 0)", "termination": "half a plane of Pt, with ZrPt at 2.01 Å beneath it as cut"}, "method": {"name": "r²SCAN on a slab", "program": "dft", "known_error": "In our r²SCAN tests, work functions were 0.2 eV too low on average and up to 0.7 (37 faces of 16 crystals), and five elements' mean surface energies within 21% of measurement; compounds' are untested."}, "notes": ["The surface stress is rough: in our test on one face of a metal, it went from 0.8 to 1.9 N/m with the mesh and the thickness.", "The cut leaves half of one plane on each side, and a face that ends in a whole plane can have very different values.", "The cut breaks 37.1 Pt–Pt (2.84 Å) and 24.7 Zr–Pt (2.84 Å) bonds per nm², for the two new faces together.", "The slab is bare and stoichiometric. A learned potential (PET-OMat) chose its cut and starting positions, from which r²SCAN relaxed it. A reconstruction may have been missed, and no other thickness was tried.", "The values leave out spin–orbit coupling.", "The remaining notes are on the crystal's structure and ground state.", "A real form can lie above another if it is made at high pressure or temperature. DFT can also misrank two forms, as r²SCAN puts rutile above anatase, and hcp Co above bcc."], "caution": "The crystal's structure or ground state is in some doubt; see the notes after the results.", "structure": {"cell": {"a": 4.022}, "sites": [["Zr", "1a", 0, 0, 0], ["Pt", "3c", 0, 0.5, 0.5]], "relaxed_in": "r²SCAN", "starting_structure": "a measured one from the Crystallography Open Database", "slab": {"atoms": 32, "thickness_A": 16.1, "surface_cell": {"a": 5.69, "b": 5.69, "gamma": 90.0}}}, "values": {"surface_energy_J_per_m2": 2.27, "work_function_eV": 4.78, "tensile_surface_stress_averaged_over_directions_N_per_m": 2.1, "outer_atoms_move_out_from_slab_middle_A": {"Pt": -0.25}}, "ground_state": {"method": "r²SCAN", "program": "dft", "energy_above_hull_meV_per_atom": 14, "magnetic_order": "none"}, "notes_on_the_results": {"notes": ["Another cut of this face gives 2.23 J/m², as the mean of its two sides.", "The remaining notes are on the crystal's structure and ground state.", "The crystal lies 14 meV per atom above another structure of this formula, one from the Materials Project in space group P6_3/mmc."]}, "run_times": {"this_property": ["The learned potential PET-OMat, first guess at the structure, which DFT may not use (4 atoms): 8 s on 4 vCPUs (Intel Xeon).", "The learned potential PET-OMat, screening and relaxations of candidate slabs, 3 runs (at most 112 atoms): from 23 s (1 face) to 59 s (8 faces) on 16 vCPUs (AMD EPYC), summing to 1.8 min.", "r²SCAN relaxation in a fixed cell (28 atoms, 49 k-points, cell with vacuum, 5 steps): 96 s on 4 vCPUs (Intel Xeon).", "r²SCAN single point, 2 runs: 32 s (4 atoms, 2,800 k-points) and 40 s (28 atoms, 100 k-points, cell with vacuum) on 4 vCPUs.", "r²SCAN relaxation in a fixed cell, 5 runs (cell with vacuum): from 18 s (16 atoms, 81 k-points, 5 steps) to 56 s (48 atoms, 35 k-points, 6 steps) on 16 vCPUs (AMD EPYC), summing to 3.1 min.", "r²SCAN single point, 5 runs: from 20 s (4 atoms, 3,332 k-points) to 83 s (16 atoms, 196 k-points, cell with vacuum) on 4 vCPUs, summing to 4.1 min.", "r²SCAN single point, 4 runs (cell with vacuum): from 45 s (24 atoms, 140 k-points) to 75 s (48 atoms, 70 k-points) on 16 vCPUs (AMD EPYC), summing to 4.0 min.", "Together these used 2.9 vCPU-hours.", "These runs were for 6 cuts of its faces together."]}}